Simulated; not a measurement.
{"material": "Au(111) on LiGaO₂(010) (β-NaFeO₂ structure)", "family": "metal films on oxides and halides", "design": {"metal": "Au(111)", "substrate": "LiGaO2(010)"}, "interface": "Au(111) on LiGaO₂(010) (β-NaFeO₂ structure)", "metal_structure": "fcc", "model": "A clean film on a clean face, at 0 K. It is strained to a common cell with at least six of its atoms to a layer, and never to a smaller one or a multiple of that, even where the two lattices match, so it usually meets the face at many different sites. The work of adhesion is the work to part them, or twice the metal's surface energy if that is less. The contact angle follows from it by the Young–Dupré equation.", "method": "r²SCAN+rVV10 with PAW at 450 eV, in the DFT code. The learned potential PET-MAD searched for the face's reconstruction and the film's placing, and DFT relaxed the lowest that it found, with the ceramic's lower half held and the film's outer layers rigid. There is no dipole correction. Each material's crystal and surface energy, and an insulator's band edges, were calculated once beforehand, and aren't among this design's timed runs.", "check_against_measurements": {"summary": "The work of adhesion was compared with published wetting, mostly read at second hand (Harding 1970, Ogino 1973, Li 1992, Gladkikh 2015, and others). Nearly all is of liquid drops, whose works were divided by 0.78, the median ratio of the liquids' measured tensions to the calculated surface energies. On 46 pairs, changes were 0.73 J/m² off, against 0.84 for predicting none, but changes of substrate alone were no better than predicting none, and Fe, Co and Ni on silica came out about 1 J/m² too low. So the least change is supported only for a change of metal. A single contact angle, fitted to all pairs, does better, at 0.60. Pairs that reacted in the laboratory were left out, though some are allowed here, such as Ti on MgO. The angle was not scored, and the height and the barrier are unchecked. Three pairs that were found later, on Y₂O₃ and BaTiO₃, were missed by 0.4 to 0.6 J/m², and leave those figures nearly as they are. Only 16 of the listed crystals were compared, so the rest are unchecked, as are films of Sb, Bi and compounds.", "properties": {"work of adhesion": {"bar": "missed, with an error in a change of 0.73 J/m² where at most 0.45 was allowed, and 73% of signs right where 80% were needed", "least_change_taken_as_resolved": "0.8 J/m²"}}, "failed": {"a work of adhesion's change between two substrates": "an error in a change of 0.68 J/m², against a bar of 0.45 and 0.60 for predicting no change"}}, "known_limit": "The work to part is the strained film's, while the metal's surface energy is the unstrained one. The contact angle, the cap on the work of adhesion and any interface energy therefore mix the two, and may be biased where the strain changes the film's area by over 5%, as it does in this cell. The size of that bias wasn't calculated.", "work_of_adhesion_J_per_m2": 1.02, "work_to_part_J_per_m2": 1.02, "work_to_part_before_sides_relax_J_per_m2": 1.41, "work_to_part_by_PET_MAD_J_per_m2": 0.62, "given_back_as_sides_relax_J_per_m2": {"film": 0.05, "ceramic": 0.34}, "contact_angle_degrees": 100, "metal_surface_energy_J_per_m2": 1.22, "ceramic_surface_energy_mean_of_both_faces_J_per_m2": 1.57, "first_layer_above_highest_ceramic_atom_angstrom": 2.23, "first_layer_to_nearest_ceramic_atom": {"Au–O": {"least_angstrom": 2.23, "mean_angstrom": 2.79, "film_atoms": 10, "film_atoms_near_the_least": 4, "near_means_within_angstrom": 0.35}, "Au–Ga": {"least_angstrom": 2.5, "mean_angstrom": 3.1, "film_atoms": 10, "film_atoms_near_the_least": 3, "near_means_within_angstrom": 0.35}, "Au–Li": {"least_angstrom": 2.73, "mean_angstrom": 3.34, "film_atoms": 10, "film_atoms_near_the_least": 4, "near_means_within_angstrom": 0.35}}, "in_the_top_angstrom_of_a_cell_of_the_bare_face": "2 O, 1 Li and 1 Ga", "area_angstrom2": 80.4, "film_principal_strains": [0.0699, 0.0319], "angle_as_laid_between_film_shortest_in_plane_bond_and_face_shortest_repeat_degrees": 0.0, "k_mesh": [5, 2, 1], "electron_barrier_with_HSE06_edges_eV": 2.28, "ceramic_HSE06_gap_on_its_mesh_eV": 5.12, "barrier_range_over_the_middle_atoms_eV": 0.32, "barrier_definition": "The bulk's HSE06 conduction edge, lined up on the electrostatic potential at the slab's middle atoms, less the slab's r²SCAN+rVV10 Fermi level. The range is the span of those atoms' line-ups. That span is between single sites of a thin, relaxed slab, and isn't the mean's error. In 173 test designs the innermost atoms alone moved the mean by at most about 0.25 eV.", "bulk_HSE06_and_r2SCAN_edges_seconds_on_16_CPUs": 58, "crystals": ["LiGaO₂ is indexed in Pna21, with a = 5.373 Å, b = 6.331 Å, c = 4.986 Å, as DFT relaxed it. It started from the Crystallography Open Database's entry 1526802, which PET-MAD relaxed first."], "structure_relaxed_by_PET_MAD": {"cell_angstrom": [[0.0, 5.373, 0.0], [-14.959, 0.0, 0.0], [0.0, 0.0, 31.394]], "elements": ["O", "O", "O", "Ga", "Ga", "Ga", "Li", "Li", "Li", "O", "O", "O", "O", "O", "O", "Li", "Li", "Li", "Ga", "Ga", "Ga", "O", "O", "O", "O", "O", "O", "Ga", "Ga", "Ga", "Li", "Li", "Li", "O", "O", "O", "O", "O", "O", "Li", "Li", "Li", "Ga", "Ga", "Ga", "O", "O", "O", "O", "O", "O", "Ga", "Ga", "Ga", "Li", "Li", "Li", "O", "O", "O", "O", "O", "O", "Li", "Li", "Li", "Ga", "Ga", "Ga", "O", "O", "O", "O", "O", "O", "Ga", "Ga", "Ga", "Li", "Li", "Li", "O", "O", "O", "O", "O", "O", "Li", "Li", "Li", "Ga", "Ga", "Ga", "O", "O", "O", "Au", "Au", "Au", "Au", "Au", "Au", "Au", "Au", "Au", "Au", "Au", "Au", "Au", "Au", "Au", "Au", "Au", "Au", "Au", "Au", "Au", "Au", "Au", "Au", "Au", "Au", "Au", "Au", "Au", "Au", "Au", "Au", "Au", "Au", "Au", "Au", "Au", "Au", "Au", "Au"], "positions_angstrom": [[-9.324, 4.988, 5.5], [-4.338, 4.988, 5.5], [-14.31, 4.988, 5.5], [-10.028, 3.453, 5.855], [-5.042, 3.453, 5.855], [-0.056, 3.453, 5.855], [-7.501, 4.929, 5.558], [-2.515, 4.929, 5.558], [-12.487, 4.929, 5.558], [-6.789, 3.11, 5.654], [-1.803, 3.11, 5.654], [-11.775, 3.11, 5.654], [-9.296, 2.325, 7.083], [-4.309, 2.325, 7.083], [-14.282, 2.325, 7.083], [-9.912, 0.525, 7.061], [-4.926, 0.525, 7.061], [-14.899, 0.525, 7.061], [-7.447, 2.236, 7.132], [-2.461, 2.236, 7.132], [-12.434, 2.236, 7.132], [-6.891, 0.49, 7.204], [-1.905, 0.49, 7.204], [-11.877, 0.49, 7.204], [-6.894, 3.174, 8.642], [-1.908, 3.174, 8.642], [-11.88, 3.174, 8.642], [-7.452, 4.931, 8.702], [-2.466, 4.931, 8.702], [-12.438, 4.931, 8.702], [-9.921, 3.132, 8.771], [-4.935, 3.132, 8.771], [-14.908, 3.132, 8.771], [-9.304, 5.002, 8.779], [-4.318, 5.002, 8.779], [-14.29, 5.002, 8.779], [-6.808, 0.38, 10.229], [-1.822, 0.38, 10.229], [-11.794, 0.38, 10.229], [-7.429, 2.248, 10.294], [-2.443, 2.248, 10.294], [-12.416, 2.248, 10.294], [-9.943, 0.447, 10.305], [-4.957, 0.447, 10.305], [-14.93, 0.447, 10.305], [-9.393, 2.203, 10.372], [-4.407, 2.203, 10.372], [-14.379, 2.203, 10.372], [-9.4, 4.893, 11.821], [-4.419, 4.889, 11.818], [-14.371, 4.898, 11.815], [-9.937, 3.129, 11.891], [-4.956, 3.126, 11.886], [-14.907, 3.136, 11.89], [-7.428, 4.921, 11.892], [-2.445, 4.926, 11.86], [-12.408, 4.943, 11.894], [-6.807, 3.048, 11.953], [-1.802, 3.075, 11.944], [-11.788, 3.07, 11.969], [-9.306, 2.31, 13.427], [-4.3, 2.302, 13.406], [-14.273, 2.338, 13.436], [-9.919, 0.43, 13.501], [-4.943, 0.437, 13.483], [-14.88, 0.448, 13.48], [-7.458, 2.218, 13.467], [-2.448, 2.239, 13.449], [-12.418, 2.264, 13.503], [-6.909, 0.462, 13.576], [-1.9, 0.481, 13.486], [-11.9, 0.494, 13.567], [-6.866, 3.148, 14.948], [-1.913, 3.182, 14.961], [-11.846, 3.201, 15.007], [-7.419, 4.889, 15.086], [-2.457, 4.933, 14.986], [-12.419, 4.95, 15.091], [-9.863, 3.142, 15.199], [-4.943, 3.122, 15.09], [-14.913, 3.159, 15.153], [-9.265, 4.986, 15.225], [-4.298, 4.967, 15.171], [-14.27, 4.996, 15.242], [-6.71, 0.278, 16.614], [-1.856, 0.529, 16.424], [-11.732, 0.493, 16.537], [-7.228, 2.147, 16.515], [-2.622, 2.265, 16.472], [-12.46, 2.246, 16.537], [-9.888, 0.548, 16.693], [-4.857, 0.418, 16.731], [-0.035, 0.559, 16.657], [-9.113, 2.192, 16.789], [-4.516, 2.217, 16.75], [-14.304, 2.229, 16.75], [-11.296, 7.975, 19.137], [-9.736, 5.12, 19.051], [-14.221, 8.031, 18.938], [-12.68, 5.234, 18.96], [-17.134, 7.955, 19.188], [-15.64, 5.191, 19.023], [-20.036, 8.053, 18.896], [-18.698, 5.217, 18.946], [-23.364, 7.867, 18.958], [-21.799, 5.066, 18.968], [-11.228, 4.33, 21.334], [-9.702, 6.93, 21.313], [-14.185, 4.222, 21.262], [-12.754, 6.946, 21.273], [-17.222, 4.38, 21.303], [-15.661, 6.951, 21.302], [-20.219, 4.248, 21.237], [-18.756, 6.948, 21.282], [-23.158, 4.216, 21.275], [-21.682, 6.991, 21.119], [-11.218, 6.031, 23.526], [-9.722, 3.345, 23.526], [-14.209, 6.031, 23.526], [-12.713, 3.345, 23.526], [-17.201, 6.031, 23.526], [-15.705, 3.345, 23.526], [-20.193, 6.031, 23.526], [-18.697, 3.345, 23.526], [-23.185, 6.031, 23.526], [-21.689, 3.345, 23.526], [-11.218, 7.822, 25.894], [-9.722, 5.136, 25.894], [-14.209, 7.822, 25.894], [-12.713, 5.136, 25.894], [-17.201, 7.822, 25.894], [-15.705, 5.136, 25.894], [-20.193, 7.822, 25.894], [-18.697, 5.136, 25.894], [-23.185, 7.822, 25.894], [-21.689, 5.136, 25.894]]}, "structure_relaxed_by_DFT": {"cell_angstrom": [[0.0, 5.373, 0.0], [-14.959, 0.0, 0.0], [0.0, 0.0, 31.394]], "elements": ["O", "O", "O", "Ga", "Ga", "Ga", "Li", "Li", "Li", "O", "O", "O", "O", "O", "O", "Li", "Li", "Li", "Ga", "Ga", "Ga", "O", "O", "O", "O", "O", "O", "Ga", "Ga", "Ga", "Li", "Li", "Li", "O", "O", "O", "O", "O", "O", "Li", "Li", "Li", "Ga", "Ga", "Ga", "O", "O", "O", "O", "O", "O", "Ga", "Ga", "Ga", "Li", "Li", "Li", "O", "O", "O", "O", "O", "O", "Li", "Li", "Li", "Ga", "Ga", "Ga", "O", "O", "O", "O", "O", "O", "Ga", "Ga", "Ga", "Li", "Li", "Li", "O", "O", "O", "O", "O", "O", "Li", "Li", "Li", "Ga", "Ga", "Ga", "O", "O", "O", "Au", "Au", "Au", "Au", "Au", "Au", "Au", "Au", "Au", "Au", "Au", "Au", "Au", "Au", "Au", "Au", "Au", "Au", "Au", "Au", "Au", "Au", "Au", "Au", "Au", "Au", "Au", "Au", "Au", "Au", "Au", "Au", "Au", "Au", "Au", "Au", "Au", "Au", "Au", "Au"], "positions_angstrom": [[-9.324, 4.988, 5.5], [-4.338, 4.988, 5.5], [-14.31, 4.988, 5.5], [-10.028, 3.453, 5.855], [-5.042, 3.453, 5.855], [-0.056, 3.453, 5.855], [-7.501, 4.929, 5.558], [-2.515, 4.929, 5.558], [-12.487, 4.929, 5.558], [-6.789, 3.11, 5.654], [-1.803, 3.11, 5.654], [-11.775, 3.11, 5.654], [-9.296, 2.325, 7.083], [-4.309, 2.325, 7.083], [-14.282, 2.325, 7.083], [-9.912, 0.525, 7.061], [-4.926, 0.525, 7.061], [-14.899, 0.525, 7.061], [-7.447, 2.236, 7.132], [-2.461, 2.236, 7.132], [-12.434, 2.236, 7.132], [-6.891, 0.49, 7.204], [-1.905, 0.49, 7.204], [-11.877, 0.49, 7.204], [-6.894, 3.174, 8.642], [-1.908, 3.174, 8.642], [-11.88, 3.174, 8.642], [-7.452, 4.931, 8.702], [-2.466, 4.931, 8.702], [-12.438, 4.931, 8.702], [-9.921, 3.132, 8.771], [-4.935, 3.132, 8.771], [-14.908, 3.132, 8.771], [-9.304, 5.002, 8.779], [-4.318, 5.002, 8.779], [-14.29, 5.002, 8.779], [-6.808, 0.38, 10.229], [-1.822, 0.38, 10.229], [-11.794, 0.38, 10.229], [-7.429, 2.248, 10.294], [-2.443, 2.248, 10.294], [-12.416, 2.248, 10.294], [-9.943, 0.447, 10.305], [-4.957, 0.447, 10.305], [-14.93, 0.447, 10.305], [-9.393, 2.203, 10.372], [-4.407, 2.203, 10.372], [-14.379, 2.203, 10.372], [-9.392, 4.893, 11.817], [-4.419, 4.889, 11.816], [-14.368, 4.896, 11.811], [-9.936, 3.131, 11.889], [-4.959, 3.128, 11.884], [-14.911, 3.136, 11.887], [-7.423, 4.928, 11.901], [-2.446, 4.928, 11.862], [-12.406, 4.943, 11.891], [-6.81, 3.047, 11.953], [-1.806, 3.073, 11.938], [-11.787, 3.068, 11.96], [-9.302, 2.313, 13.422], [-4.301, 2.304, 13.399], [-14.272, 2.331, 13.424], [-9.909, 0.429, 13.501], [-4.94, 0.438, 13.495], [-14.884, 0.445, 13.481], [-7.454, 2.224, 13.475], [-2.449, 2.236, 13.446], [-12.417, 2.258, 13.493], [-6.904, 0.469, 13.589], [-1.902, 0.48, 13.476], [-11.892, 0.492, 13.549], [-6.854, 3.158, 14.947], [-1.912, 3.182, 14.949], [-11.838, 3.202, 14.986], [-7.411, 4.896, 15.104], [-2.449, 4.935, 14.988], [-12.418, 4.946, 15.071], [-9.855, 3.141, 15.186], [-4.93, 3.13, 15.087], [-14.914, 3.149, 15.144], [-9.256, 4.987, 15.222], [-4.291, 4.975, 15.169], [-14.267, 4.988, 15.218], [-6.688, 0.284, 16.629], [-1.833, 0.536, 16.406], [-11.734, 0.502, 16.504], [-7.201, 2.158, 16.519], [-2.606, 2.272, 16.473], [-12.455, 2.257, 16.514], [-9.895, 0.561, 16.674], [-4.832, 0.424, 16.737], [-0.011, 0.548, 16.65], [-9.099, 2.191, 16.738], [-4.511, 2.224, 16.722], [-14.292, 2.222, 16.704], [-11.342, 7.983, 19.093], [-9.798, 5.123, 19.032], [-14.234, 8.039, 18.893], [-12.714, 5.225, 18.899], [-17.12, 7.918, 19.156], [-15.646, 5.175, 19.002], [-19.98, 8.173, 18.846], [-18.615, 5.272, 18.926], [-23.442, 7.866, 18.923], [-21.904, 4.998, 18.924], [-11.255, 4.325, 21.27], [-9.716, 6.92, 21.249], [-14.18, 4.213, 21.202], [-12.765, 6.929, 21.2], [-17.222, 4.365, 21.246], [-15.658, 6.937, 21.246], [-20.231, 4.282, 21.158], [-18.784, 6.957, 21.216], [-23.174, 4.205, 21.222], [-21.688, 6.998, 21.002], [-11.22, 6.025, 23.425], [-9.724, 3.338, 23.425], [-14.212, 6.025, 23.425], [-12.716, 3.338, 23.425], [-17.204, 6.025, 23.425], [-15.708, 3.338, 23.425], [-20.195, 6.025, 23.425], [-18.7, 3.338, 23.425], [-23.187, 6.025, 23.425], [-21.691, 3.338, 23.425], [-11.22, 7.816, 25.792], [-9.724, 5.13, 25.792], [-14.212, 7.816, 25.792], [-12.716, 5.13, 25.792], [-17.204, 7.816, 25.792], [-15.708, 5.13, 25.792], [-20.195, 7.816, 25.792], [-18.7, 5.13, 25.792], [-23.187, 7.816, 25.792], [-21.691, 5.13, 25.792]]}, "run_times": ["search of a film's placings with PET-MAD (136 atoms): 74 s on 16 vCPUs (AMD EPYC).", "r²SCAN+rVV10 relaxation of a slab, 5 runs (40 to 136 atoms): 80 to 396 s each on 16 vCPUs (AMD EPYC, Intel Xeon).", "r²SCAN+rVV10 levels of a slab (136 atoms): 151 s on 16 vCPUs (AMD EPYC)."]}